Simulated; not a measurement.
{"formula": "Mg3NiGa3Ge2", "space_group": "P-62m", "property": "relaxed structure and formation energy", "method": {"name": "r²SCAN", "program": "dft", "known_error": "On alloys and other crystals with few anions or none in our tests, it missed measured formation enthalpies by 0.05 eV per atom and volumes by 1.5% on average. Its competing phases and elements may have used any of our builds. Put on one zero, their energies agreed within 0.13 meV per atom in nine of ten, but about one magnetic run in fifty ended in another state."}, "notes": ["A learned potential took the relaxation's first steps, and DFT finished it. No distortion of lower symmetry was looked for, except any that an order of spins or orbitals brings, so the crystal may be unstable against one.", "The hull is built from a list of measured and predicted phases of these elements, in the same method. Most of those were relaxed by a learned potential and then loosely by DFT, which in a few left the potential's cell as it was.", "In our tests the cohesive energies of 22 transition metals missed by 0.4 eV per atom on average, and a compound carries its elements' errors in proportion.", "The states at the Fermi level are averaged over about 0.1 eV.", "Our list of phases has no other structure of this formula, so none was compared."], "values": {"formation_energy_eV_per_atom": -0.227, "energy_above_hull_meV_per_atom": 73, "cohesive_energy_eV_per_atom": 3.12, "band_gap_eV": 0.0, "states_at_fermi_level_per_eV_per_atom": 0.16, "unenhanced_sommerfeld_coefficient_mJ_per_K2_per_mol_of_atoms": 0.37, "density_g_per_cm3": 5.32, "volume_Å3_per_atom": 16.86, "magnetic_order": "none", "dimensions_of_bonding": 3, "is_polar": false, "nearest_neighbours_Å": {"Ni–Ga": 2.51, "Ga–Ge": 2.62, "Mg–Ni": 2.63}, "neighbours": {"Mg": "1 Ni at 2.63 Å, 4 Ge at 2.84 Å and 6 Ga (4 at 3.01 and 2 at 3.16 Å)", "Ni": "6 Ga at 2.51 Å and 3 Mg at 2.63 Å", "Ga": "2 Ni at 2.51 Å, 2 Ge at 2.62 Å, 2 Ga at 2.76 Å and 6 Mg (4 at 3.01 and 2 at 3.16 Å)", "Ge": "3 Ga at 2.62 Å and 6 Mg at 2.84 Å"}, "shortest_distances_of_other_pairs_Å": {"Mg–Mg": 3.59, "Ni–Ni": 3.88, "Ge–Ge": 3.88}, "lowest_mixture_of_other_formulas": [{"formula": "Mg2Ge", "space_group": "Fm-3m", "share_of_atoms": 0.5, "formation_energy_eV_per_atom": -0.351, "structure_is_from": "the Materials Project"}, {"formula": "Ni3Ga7", "space_group": "R-3m", "share_of_atoms": 0.37, "formation_energy_eV_per_atom": -0.337, "structure_is_from": "our own calculations"}, {"formula": "Ga", "share_of_atoms": 0.074}, {"formula": "Ge", "share_of_atoms": 0.056}], "energy_above_that_mixture_meV_per_atom": 73}, "structure": {"cell": {"a": 6.72, "c": 3.879}, "sites": [["Mg", "3f", 0.3915, 0, 0], ["Ni", "1a", 0, 0, 0], ["Ga", "3g", 0.7626, 0, 0.5], ["Ge", "2d", "1/3", "2/3", 0.5]], "relaxed_in": "r²SCAN", "before_relaxation": {"source": "a calculated one from the Alexandria database", "space_group": "P-62m", "cell": {"a": 6.837, "c": 3.895}, "sites": [["Mg", "3f", 0.3901, 0, 0], ["Ni", "1a", 0, 0, 0], ["Ga", "3g", 0.7619, 0, 0.5], ["Ge", "2d", "1/3", "2/3", 0.5]]}}, "notes_on_the_results": {"notes": ["The formation energy is relative to hcp Mg, ferromagnetic fcc Ni, α-Ga and diamond Ge.", "No moments survive from a start with parallel spins."]}, "run_times": {"relaxation_and_ground_state": ["The learned potential PET-OMat, first guess at the structure, which DFT may not use (9 atoms): 9 s on 4 vCPUs (AMD EPYC).", "r²SCAN single point, 4 runs (9 atoms): from 8 s (243 k-points, light settings) to 18 s (243 k-points, spin-polarised, light settings) on 4 vCPUs (AMD EPYC), summing to 60 s.", "r²SCAN relaxation (9 atoms, 360 k-points, 6 steps): 29 s on 4 vCPUs (AMD EPYC).", "r²SCAN relaxation (9 atoms, 832 k-points, 5 steps): 13 s on 16 vCPUs (AMD EPYC).", "r²SCAN single point with band energies (9 atoms, 360 k-points, bands at 144 k-points): 11 s on 16 vCPUs (AMD EPYC).", "Together these used 13 vCPU-minutes."]}}